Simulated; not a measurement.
{"formula": "Sr2ScPd4Sn3", "space_group": "P-4m2", "property": "electric field gradients and quadrupole couplings", "method": {"name": "r²SCAN", "program": "our DFT code", "known_error": "In our tests on 74 crystals, 83 quadrupole couplings of various elements lay typically 10% from the measured ones, and within 25% four times in five, though small ones can be far off."}, "notes": ["The gradients are for atoms at rest. Vzz is the tensor's principal value of largest size. A coupling is the size of eQVzz/h, for the isotope's tabulated quadrupole moment Q (Stone, IAEA, INDC(NDS)-0833, 2021). A site's number counts its element's sites in the structure's order.", "Spin–orbit coupling is left out, which can move the gradients at and beside Sn. In our tests it moved some heavy elements' by next to nothing, and Bi's in Bi₂Se₃ by over half."], "caution": "Some of these results are doubtful; see the notes after them.", "values": {"sites": {"Sr": {"Vzz_1e21_V_per_m2": 1.94, "asymmetry": 0.36, "isotope": "87Sr", "quadrupole_coupling_size_MHz": 14.3, "highest_NQR_line_MHz": 2.35}, "Sc": {"Vzz_1e21_V_per_m2": 3.39, "asymmetry": 0.0, "Vzz_axis": "along c", "isotope": "45Sc", "quadrupole_coupling_size_MHz": 18.0, "highest_NQR_line_MHz": 3.86}, "Pd1": {"Vzz_1e21_V_per_m2": 3.5, "asymmetry": 0.0, "isotope": "105Pd", "quadrupole_coupling_size_MHz": 55.9, "highest_NQR_line_MHz": 16.8}, "Pd2": {"Vzz_1e21_V_per_m2": 3.09, "asymmetry": 0.0, "isotope": "105Pd", "quadrupole_coupling_size_MHz": 49.2, "highest_NQR_line_MHz": 14.8}, "Pd3": {"Vzz_1e21_V_per_m2": 14.6, "asymmetry": 0.48, "isotope": "105Pd", "quadrupole_coupling_size_MHz": 233, "highest_NQR_line_MHz": 67.2}, "Sn1": {"Vzz_1e21_V_per_m2": 4.59, "asymmetry": 0.0}, "Sn2": {"Vzz_1e21_V_per_m2": 1.66, "asymmetry": 0.69}}}, "structure": {"cell": {"a": 4.562, "c": 11.13}, "sites": [["Sr", "2g", 0, 0.5, 0.2621], ["Sc", "1a", 0, 0, 0], ["Pd", "1c", 0.5, 0.5, 0.5], ["Pd", "1d", 0, 0, 0.5], ["Pd", "2g", 0, 0.5, 0.8626], ["Sn", "1b", 0.5, 0.5, 0], ["Sn", "2g", 0, 0.5, 0.624]], "relaxed_in": "r²SCAN", "starting_structure": "a calculated one from the Alexandria database"}, "ground_state": {"method": "r²SCAN", "program": "our DFT code", "energy_above_hull_meV_per_atom": 48, "magnetic_order": "none"}, "notes_on_the_results": {"notes": ["The gradient at Pd1, Pd2 and Pd3 is what is left of large parts that cancel. In our repeats of gradients over 0.3 × 10²¹ V/m² that passed our other checks, our DFT code's and VASP's sizes differed by over a quarter at 3 of 36 sites of Pd and 12 of 55 of Pt.", "At Sr, Pd1, Pd2, Pd3, Sn1 and Sn2, a coarser mesh of k-points may change the gradient by up to a quarter, or by 0.04 × 10²¹ V/m² where it is small."]}, "run_times": {"this_property": ["Our DFT code, r²SCAN single point with electric field gradients (10 atoms, 1,620 k-points): 19 s on 16 vCPUs (AMD EPYC).", "Our DFT code, r²SCAN single point with electric field gradients (10 atoms, 784 k-points): 60 s on 4 vCPUs (AMD EPYC).", "Together these used 9.1 vCPU-minutes."]}}